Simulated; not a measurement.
{"formula": "C12H8Br2N4Ni", "space_group": "P-1", "property": "band gap", "method": {"name": "HSE06, without phonons or spin–orbit coupling", "program": "dft", "known_error": "In our tests on 44 magnetic insulators of 3d metals, HSE06 missed the measured gap, mostly an edge of absorption, by 0.7 eV on average, and was usually too wide."}, "notes": ["The least direct gap is taken within one spin.", "Excitations within a partly filled d shell can absorb light far below this gap.", "Coordinates of k are in the reciprocal axes of the conventional cell.", "The remaining notes are on the crystal's structure and ground state.", "r²SCAN+rVV10 can choose the wrong magnetic order, or give one to a crystal that really has none."], "caution": "The crystal's structure or ground state is in some doubt; see the notes after the results.", "structure": {"cell": {"a": 3.678, "b": 13.382, "c": 13.474, "alpha": 86.18, "beta": 84.38, "gamma": 82.86}, "sites": [["Ni", "1a", 0, 0, 0], ["Ni", "1g", 0, 0.5, 0.5], ["C", "2i", -0.001, 0.3458, 0.6713], ["C", "2i", 0.044, 0.6921, 0.2305], ["C", "2i", 0.1208, 0.627, 0.1538], ["C", "2i", 0.1003, 0.4909, 0.2802], ["C", "2i", 0.0922, -0.0001, 0.7793], ["C", "2i", 0.1482, 0.5236, 0.1797], ["C", "2i", 0.1462, 0.838, 0.8484], ["C", "2i", 0.1829, 0.0406, 0.6025], ["C", "2i", 0.1727, 0.9663, 0.683], ["C", "2i", 0.2267, 0.7986, 0.7549], ["C", "2i", 0.2434, 0.8627, 0.6699], ["C", "2i", 0.2284, 0.4494, 0.1075], ["N", "2i", 0.0306, 0.5548, 0.3532], ["N", "2i", 0.0816, 0.9376, 0.8606], ["N", "2i", 0.1892, 0.1047, 0.5405], ["N", "2i", 0.2957, 0.386, 0.052], ["H", "2i", -0.0187, 0.2275, 0.7862], ["H", "2i", 0.0574, 0.2964, 0.6099], ["H", "2i", 0.0358, 0.0793, 0.7916], ["H", "2i", 0.1209, 0.4114, 0.3026], ["H", "2i", 0.1595, 0.6544, 0.0766], ["H", "2i", 0.1337, 0.7894, 0.9158], ["H", "2i", 0.2785, 0.7177, 0.7489], ["H", "2i", 0.3083, 0.8343, 0.5961], ["Br", "2i", 0.4275, 0.6264, 0.5392], ["Br", "2i", 0.4649, 0.1244, 0.9424]], "relaxed_in": "r²SCAN+rVV10", "starting_structure": "a measured one from the Crystallography Open Database"}, "values": {"band_gap_eV": 2.88, "gap_type": "indirect", "valence_top_at": "zone-boundary point k = (0, 0.5, 0)", "conduction_bottom_at": "zone-boundary point k = (0.5, 0, 0)", "least_direct_gap_eV": 3.25, "least_direct_gap_at": "zone-boundary point k = (0.5, 0, 0)"}, "ground_state": {"method": "r²SCAN+rVV10", "program": "dft", "energy_above_hull_meV_per_atom": 276, "band_gap_eV": 1.9, "magnetic_order": "ferrimagnetic", "kind_of_order_is_decided_in_this_method": false}, "notes_on_the_results": {"notes": ["Both edges belong to the spin of the negative moments.", "The remaining notes are on the crystal's structure and ground state.", "The magnetic order is undecided, since the lowest states are too close to rank with confidence. Its opposed Ni moments are equal, as in an antiferromagnet, and it counts as ferrimagnetic only because no symmetry relates their sites."]}, "run_times": {"this_property": ["HSE06 single point with band energies (54 atoms, 12 k-points, bands at 8 k-points, spin-polarised): 63 s on 32 vCPUs (AMD EPYC)."]}}